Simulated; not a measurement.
{"formula": "RbEu(SO4)2", "space_group": "C2/c", "property": "refractive index and optical absorption", "method": {"name": "r²SCAN by independent particles, moved to HSE06's gap, without excitons, local fields, phonons or spin–orbit coupling", "program": "dft", "known_error": "We have no test on magnets, and in our tests on 54 other crystals with direct gaps over 1.2 eV, it missed the refractive index measured below the gap by 3% on average."}, "notes": ["Spin–orbit coupling, which is left out, splits a partly filled f shell, and may change the gap and this spectrum markedly.", "The onsets share the error of HSE06's gap. We have no test on trivalent europium, whose empty 4f level may set the gap, and in our tests on three chalcogenides of divalent europium, whose gaps start from 4f levels, HSE06 was 1 to 1.5 eV narrower than the measured gap.", "Coordinates of k are in the reciprocal axes of the conventional cell.", "The remaining notes are on the crystal's structure and ground state.", "r²SCAN puts Eu's filled 4f levels too high, which narrows the gap of a compound of divalent Eu or closes it, and its volume can be 5% too small. It also binds trivalent Eu too weakly, by about 0.6 eV for each Eu atom beyond its usual error, in our test against measurement.", "Beside the open 4f shell of trivalent Ce, Eu or Yb, the gap in r²SCAN usually opens at the 4f levels, and was 4 to 8 times too narrow in our tests on five oxides.", "r²SCAN can choose the wrong magnetic order, or give one to a crystal that really has none."], "caution": "Some of these results are doubtful; see the notes after them.", "structure": {"cell": {"a": 13.48, "b": 5.395, "c": 9.569, "beta": 102.47}, "sites": [["Rb", "4c", 0.25, 0.25, 0], ["Eu", "4e", 0, 0.1733, 0.25], ["S", "8f", 0.0867, 0.2655, 0.612], ["O", "8f", 0.0221, 0.1959, 0.9092], ["O", "8f", 0.1061, 0.4928, 0.1848], ["O", "8f", 0.1169, 0.2792, 0.4724], ["O", "8f", 0.1443, 0.0654, 0.7017]], "relaxed_in": "r²SCAN", "starting_structure": "a calculated one from the Materials Project"}, "values": {"refractive_index_at_long_wavelengths": 1.66, "electronic_permittivity": 2.77, "refractive_index_at_589_nm": 1.71, "refractive_index_at_589_nm_by_polarisation": {"at 29° from a": 1.65, "at 17° from c": 1.73, "along b": 1.75}, "birefringence_at_long_wavelengths": 0.074, "birefringence_at_589_nm": 0.1, "abbe_number": 12, "onset_of_direct_absorption_at_1_per_μm_eV": 2.93, "onset_above_band_gap_eV": 0.05, "onset_of_direct_absorption_at_10_per_μm_eV": 3.05, "direct_absorption_at_589_nm_per_μm": 0, "efficiency_of_an_ideal_solar_cell_0.5_μm_thick_by_direct_absorption_percent": 5.3}, "ground_state": {"method": "r²SCAN", "program": "dft", "energy_above_hull_meV_per_atom": 0, "magnetic_order": "ferromagnetic", "kind_of_order_is_decided_in_this_method": false}, "notes_on_the_results": {"notes": ["Every transition is moved up by 2.38 eV, which makes the least direct gap 2.92 eV, as in HSE06. The band gap in HSE06 is 2.88 eV, and without phonons nothing is absorbed between the two.", "The transition across r²SCAN's least direct gap, at a point near k = (1, 0.32, 0), is forbidden or nearly so: its Kane energy 2|p|²/m is under 0.01 eV. No transition at that point up to 3.0 eV higher has a mean Kane energy of 1 eV.", "The polarisations' onsets lie close together: their spread, from where one reaches 1 per μm to where all do, is 0.04 eV.", "Up to 10 eV, the mean ε₂, smoothed, has peaks of 1.1 at 3.2 eV, 0.21 at 5.0 eV, 0.18 at 6.1 eV and 0.32 at 8.3 eV.", "Sunlight (AM1.5G) offers 2.6 mA/cm² above the band gap of 2.88 eV, of which a film 500 nm thick on a mirror, with no reflection at its front, absorbs 2.2. With only the radiative loss of a perfect absorber with that gap, a film's efficiency would be 5.3%. That is as uncertain as the absorption near the edge.", "The shift exceeds the gap that it corrects, so the strength of the absorption near the edge is uncertain. Where that absorption is strong, the index is uncertain too, even at long wavelengths. In a magnet one shift for all transitions is crude, and those within an ion's own shell, which colour many such crystals, are missing. Local fields, which are strong in a molecule or a molecular ion, would lower the index most along its bonds, and can halve the birefringence. r²SCAN misplaces the f levels of Eu, so the transitions from or to them are unreliable.", "The remaining notes are on the crystal's structure and ground state.", "Learned potentials relaxed some other structures of this formula and put them higher, and DFT didn't calculate them, so one may still be lower.", "Its Eu has a moment of about 6 μB, which marks it as trivalent, or nearly so. The real trivalent ion has no moment in its ground state, since its orbital moment, which is left out here, cancels its spin. r²SCAN also puts its one empty majority-spin 4f level at or just above the Fermi level, which closes any real gap or makes it far too narrow.", "The magnetic order is undecided, since the lowest states are too close to rank with confidence."]}, "run_times": {"this_property": ["HSE06 single point with band energies (24 atoms, 30 k-points, bands at 9 k-points, spin-polarised): 1.7 min on 16 vCPUs (AMD EPYC).", "r²SCAN single point with independent-particle optics, 2 runs (24 atoms, 120 k-points, spin-polarised): 74 s (1 k-point for the optics, 55 empty bands) and 11 min (97 empty bands) on 16 vCPUs (AMD EPYC).", "Together these used 3.8 vCPU-hours."]}}